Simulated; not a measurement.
{"formula": "Sc4NiRu", "space_group": "P4/mmm", "property": "Bader charges", "method": {"name": "r²SCAN, with Bader's analysis of the density", "program": "our DFT code", "known_error": "In our tests on over 100 crystals, our DFT code's and VASP's mean charges of an element differed by 0.01 e in the median, and by about 0.3 e at most, in perchlorates, where our DFT code's match a calculation with all the electrons."}, "notes": ["Sites are numbered by element in the order of the structure's list, and are given only where an element's atoms differ by 0.05 e or more.", "A Bader charge is not an oxidation state: in a salt it's usually smaller, and in an alloy it also counts how the atoms share the space.", "Our own script averages the atoms' charges, and gives any maximum of the density on a bond between two like atoms of a non-metal or metalloid to those atoms.", "Electrons between the atoms, as in an electride, count as an atom's unless the density has a maximum there."], "caution": "The crystal's structure or ground state is in some doubt; see the notes after the results.", "values": {"mean_charges_e": {"Sc": 1.21, "Ni": -2.37, "Ru": -2.47}, "charges_of_unlike_sites_e": {"Sc1": 1.28, "Sc2": 1.14}, "mean_basin_volumes_Å3": {"Sc": 14.7, "Ni": 28.4, "Ru": 30.6}}, "structure": {"cell": {"a": 3.196, "c": 11.513}, "sites": [["Sc", "2g", 0, 0, 0.3671], ["Sc", "2h", 0.5, 0.5, 0.1305], ["Ni", "1a", 0, 0, 0], ["Ru", "1d", 0.5, 0.5, 0.5]], "relaxed_in": "r²SCAN", "starting_structure": "a calculated one from the Alexandria database"}, "ground_state": {"method": "r²SCAN", "program": "our DFT code", "energy_above_hull_meV_per_atom": 37, "magnetic_order": "antiferromagnetic"}, "notes_on_the_results": {"notes": ["The remaining notes are on the crystal's structure and ground state.", "Only some starts reach its moments, and DFT often gives such a metal moments that the real one lacks, so this one's may not be real."]}, "run_times": {"this_property": ["Our DFT code, r²SCAN single point with Bader charges, 2 runs (12 atoms, 484 k-points, spin-polarised): 36 to 42 s each on 16 vCPUs (AMD EPYC)."]}}